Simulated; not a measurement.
{"formula": "BaNi2Rh", "space_group": "R3m", "property": "magnetic ground state among collinear orders", "method": {"name": "r²SCAN", "program": "dft", "known_error": "On metals of V to Ni other than oxides and halides in our tests, it told rightly whether a magnet has a net moment or is an antiferromagnet in 82 of 96, made strong magnets' net moments 14% too large on average, and gave moments to 13 of 22 that have no magnetic order. Its competing phases and elements may have used any of our builds. Put on one zero, their energies agreed within 0.13 meV per atom in nine of ten, but about one magnetic run in fifty ended in another state."}, "notes": ["The moments are spins alone, and a site's is that within a sphere whose radius is about 0.4 of its atom's shortest bond.", "A label such as Ni1 counts that element's sites, in the structure's order.", "Plain r²SCAN's moments in the antiferromagnetic metals that we tested were about right where the measured ones are large, but 1 to 2 μB too high where those are about 2 μB or less. Plain r²SCAN also gives moments, small or large, to many metals that have no magnetic order."], "caution": "Some of these results are doubtful; see the notes after them.", "structure": {"cell": {"a": 4.215, "c": 16.351}, "sites": [["Ba", "3a", 0, 0, 0], ["Ni", "3a", 0, 0, 0.1787], ["Ni", "3a", 0, 0, 0.5008], ["Rh", "3a", 0, 0, 0.8192]], "relaxed_in": "r²SCAN", "starting_structure": "a calculated one from the Alexandria database"}, "values": {"magnetic_order": "antiferromagnetic", "kind_of_order_is_decided_in_this_method": false, "net_moment_μB_per_formula_unit": 0.0, "site_moments_μB": {"Ni1": [0.55, -0.55], "Ni2": [0.61, -0.61], "Rh": [0.5, -0.5]}, "list_of_orders": [{"order": "the ground state's order (spins opposed in all of the Ni2–Rh pairs at 5.22 Å)", "energy_meV_per_magnetic_atom": -2.5}, {"order": "parallel spins", "energy_meV_per_magnetic_atom": 0}, {"order": "no moments", "energy_meV_per_magnetic_atom": 6.2}]}, "ground_state": {"method": "r²SCAN", "program": "dft", "energy_above_hull_meV_per_atom": 58}, "notes_on_the_results": {"notes": ["By their coarse meshes of k-points, the list's energies can be several meV off.", "Another structure of this formula, one from Alexandria in space group R-3m, lies 12 meV per atom below the crystal.", "The magnetic order is undecided, since the lowest states are too close to rank with confidence. One of them has a net moment of 0.9 μB per formula unit, and the values are for another. Spins are parallel out to 4.89 Å, and opposed in all of the Ni2–Rh pairs at 5.21 Å and in all of the Ni1–Ni2 pairs at 5.27 Å. The spins form alternating (001) layers, 5.5 Å apart. DFT often gives a metal weak moments that the real one lacks, so this one's may not be real.", "This is the lowest state found from 17 collinear starts. The list's distances and energies, per Ni or Rh atom, are from rougher runs with fewer k-points, on the structure relaxed from parallel spins. With the two compared states relaxed and with the full k-points, this state lies 2.6 meV per Ni or Rh atom below parallel spins."]}}